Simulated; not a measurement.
{"formula": "YTa2Co9", "space_group": "R-3m", "property": "electric field gradients and quadrupole couplings", "method": {"name": "r²SCAN", "program": "dft", "known_error": "In our tests on 74 crystals, none a known magnet or with a U, 83 quadrupole couplings lay typically 10% from the measured ones, but small ones can be far off, and in four salts with nearly degenerate d orbitals Fe's Mössbauer splittings were mostly 1.6 to 3 times too large."}, "notes": ["The gradients are for atoms at rest. Vzz is the tensor's principal value of largest size. A coupling is the size of eQVzz/h, for the isotope's tabulated quadrupole moment Q (Stone, IAEA, INDC(NDS)-0833, 2021). A site's number counts its element's sites in the structure's order.", "Spin–orbit coupling is left out, which can move the gradients at and beside Ta. In our tests it moved some heavy elements' by next to nothing, and Bi's in Bi₂Se₃ by over half.", "The gradients are those of the magnetic state, whose order, uneven filling of the orbitals or slight distortion can give a site a gradient or an asymmetry that the structure's symmetry forbids. Where it makes a site's atoms differ, the largest is given. An NQR line leaves out the hyperfine field of that order, which would split it.", "The remaining notes are on the crystal's structure and ground state.", "r²SCAN puts the magnetic metals Cr, Fe and Co too low in energy beside many of their compounds, so one that has been made can seem unstable, most of all where that element is among its competing phases.", "r²SCAN can give a metal moments that are too large, or that the real one lacks, and can choose the wrong order."], "caution": "Some of these results are doubtful; see the notes after them.", "structure": {"cell": {"a": 4.815, "c": 23.563}, "sites": [["Y", "3a", 0, 0, 0], ["Ta", "6c", 0, 0, 0.1448], ["Co", "3b", 0, 0, 0.5], ["Co", "6c", 0, 0, 0.333], ["Co", "18h", 0.1654, 0.8346, 0.248]], "relaxed_in": "r²SCAN", "starting_structure": "a calculated one from the Alexandria database"}, "values": {"sites": {"Y": {"Vzz_1e21_V_per_m2": 4.61, "asymmetry": 0.0}, "Ta": {"Vzz_1e21_V_per_m2": 16.5, "asymmetry": 0.0, "isotope": "181Ta", "quadrupole_coupling_size_MHz": 1263, "highest_NQR_line_MHz": 271}, "Co1": {"Vzz_1e21_V_per_m2": -4.53, "asymmetry": 0.0, "Vzz_axis": "along c", "isotope": "59Co", "quadrupole_coupling_size_MHz": 46.0, "highest_NQR_line_MHz": 9.86}, "Co2": {"Vzz_1e21_V_per_m2": -4.8, "asymmetry": 0.0, "Vzz_axis": "along c", "isotope": "59Co", "quadrupole_coupling_size_MHz": 48.8, "highest_NQR_line_MHz": 10.4}, "Co3": {"Vzz_1e21_V_per_m2": -4.81, "asymmetry": 0.67, "Vzz_axis": "at 49° to its shortest bond (to Co)", "isotope": "59Co", "quadrupole_coupling_size_MHz": 48.9, "highest_NQR_line_MHz": 9.97}}}, "ground_state": {"method": "r²SCAN", "program": "dft", "energy_above_hull_meV_per_atom": 58, "magnetic_order": "ferromagnetic"}, "notes_on_the_results": {"notes": ["By Löwdin's projections, Co1's d orbitals hold 7.73 electrons, and dxy + dx²−y² − (dxz + dyz)/2 − dz² is −0.04, with z along the axis of Vzz; Co2's d orbitals hold 7.77 electrons, and dxy + dx²−y² − (dxz + dyz)/2 − dz² is +0.04, with z along the axis of Vzz; Co3's d orbitals hold 7.76 electrons, and dxy + dx²−y² − (dxz + dyz)/2 − dz² is −0.03, with z along the axis of Vzz. These counts move charge from anions to cations, so they compare only between sites with like neighbours, and to about 0.03 electron. A positive imbalance makes Vzz more positive, but uneven p orbitals, which aren't counted, often outweigh it.", "At Y and Ta, a coarser mesh of k-points may change the gradient by up to a quarter, or by 0.04 × 10²¹ V/m² where it is small."]}, "run_times": {"this_property": ["r²SCAN single point with electric field gradients, 2 runs (12 atoms, spin-polarised): 40 s (500 k-points) and 45 s (1,323 k-points) on 16 vCPUs (AMD EPYC).", "r²SCAN single point (12 atoms, 500 k-points, spin-polarised): 30 s on 16 vCPUs (AMD EPYC).", "Together these used 31 vCPU-minutes."]}}